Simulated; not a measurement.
{"formula": "Pb2MoO5", "space_group": "C2/m", "property": "large polarons", "method": {"name": "r²SCAN, by Fröhlich's model and Feynman's solution of it, from the band masses, the Born charges and the vibrations at Γ", "program": "dft", "known_error": "In our tests on six simple semiconductors and halides, the electrons' coupling lay within 20% of the value that follows from measurements in five (listed by Devreese, arXiv:cond-mat/0004497) and was half of it in CuCl (whose measured phonon we took from memory), and holes, edges of d or f bands and compounds of Pb, Bi or Po weren't tested."}, "notes": ["Spin–orbit coupling is left out. Where an edge is made of the levels of Pb, other than s levels, it can change that carrier's mass severalfold, and the other values change with the mass.", "Masses are in electron masses, at the polar phonons' energy from each band edge, and α is the Fröhlich coupling. The model leaves out short-range forces, which can trap a carrier whatever its α.", "Here k is in the reciprocal vectors of the cell that is given.", "The remaining notes are on the crystal's structure and ground state.", "In a wide-gap oxide of Ti, V, Nb, Ta, Mo or W, the gap in r²SCAN is typically 0 to 15% below the measured edge of absorption, by our tests."], "caution": "Some of these results are doubtful; see the notes after them.", "structure": {"cell": {"a": 14.26, "b": 5.818, "c": 7.358, "beta": 113.52}, "sites": [["Pb", "4i", 0.0122, 0, 0.2545], ["Pb", "4i", 0.364, 0, 0.8868], ["Mo", "4i", 0.3312, 0, 0.3395], ["O", "4g", 0, 0.247, 0], ["O", "4i", 0.2008, 0, 0.3031], ["O", "4i", 0.4102, 0, 0.599], ["O", "8j", 0.1449, 0.2578, 0.7795]], "relaxed_in": "r²SCAN", "starting_structure": "a measured one from the Crystallography Open Database"}, "values": {"electron_frohlich_coupling": 4.08, "electron_polaron_binding_meV": 147, "electron_polaron_mass_m_e": 3.0, "hole_frohlich_coupling": 6.37, "hole_polaron_binding_meV": null, "hole_polaron_mass_m_e": null, "mean_longitudinal_polar_phonon_meV": 34}, "ground_state": {"method": "r²SCAN", "program": "dft", "energy_above_hull_meV_per_atom": 0, "magnetic_order": "none"}, "notes_on_the_results": {"notes": ["ε∞ is 4.39 and ε₀ is 20.1, and 1/ε∞ − 1/ε₀, as a mean over directions, is 0.177. The longitudinal polar modes that screen most lie between 13 and 109 meV. One mean stands for them only roughly.", "Electrons, at the zone-boundary point k = (1, 0, −0.5): the conductivity mass is 1.0, and α uses ⟨√m⟩² = 1.1. Summed over the polar modes, α is 4.08, and with a mean phonon of 34 meV the length √(ħ/2mω) is 10.1 Å. The polaron is bound by 147 meV, and its mass is 3.0. Another valley at Γ, 0.06 eV further from the gap, is left out.", "Holes, at a point near k = (0, 0.47, 0): the conductivity mass is 2.1, and α uses ⟨√m⟩² = 2.8. Summed over the polar modes, α is 6.37, and with a mean phonon of 34 meV the length √(ħ/2mω) is 6.4 Å. The polaron is bound by 246 meV, and its mass is 82. With the band's anisotropy, the coupling is taken to add to the polaron's mass as α = 8.29 would in a round band. By direction and band, the masses run from about 1.3 to 23 or more, so one mass stands for them only roughly. The polaron's binding and mass count as no value, since so strongly coupled a carrier may well trap itself and hop, which a large polaron's model doesn't describe."]}, "run_times": {"this_property": ["r²SCAN DFPT Γ-point phonons, permittivity and Born charges with their ground state (16 atoms, 36 k-points, further k-points of its own for the field's response): 61 s on 16 vCPUs (Intel Xeon).", "r²SCAN DFPT Γ-point phonons with their ground state (16 atoms, 135 k-points): 61 s on 16 vCPUs (AMD EPYC).", "r²SCAN single point with band energies, 2 runs (16 atoms, 36 k-points): 12 s (bands at 105 k-points) and 13 s (bands at 197 k-points) on 16 vCPUs (AMD EPYC).", "r²SCAN single point with band energies, 4 runs (16 atoms, 36 k-points): from 4 s to 9 s (both of those: bands at 5 k-points) on 4 vCPUs, summing to 26 s.", "Together these used 41 vCPU-minutes."]}}